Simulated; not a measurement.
{"formula": "FeCuAl", "space_group": "P4/nmm", "property": "magnetic moments under pressure", "method": {"name": "r²SCAN, from cells of slightly less and more volume with the shape and atoms relaxed, at 0 K", "program": "dft", "known_error": "In our tests of r²SCAN on three strongly magnetic metals, the net moment's fall with pressure was within 12% of the measured one in two of them, but three times too small in YFe₂, and in 29 crystals whose d ln m/d ln V was 1 or more, another meta-GGA found no magnetic order in half, and typically differed by a factor of two in the rest."}, "notes": ["The remaining notes are on the crystal's structure and ground state.", "r²SCAN puts the magnetic metals Cr, Fe and Co too low in energy beside many of their compounds, so one that has been made can seem unstable, most of all where that element is among its competing phases.", "r²SCAN can give a metal moments that are too large, or that the real one lacks, and can choose the wrong order."], "caution": "Some of these results are doubtful; see the notes after them.", "values": {"log_moment_slope_with_log_volume": 1.07, "hydrostatic_bulk_modulus_GPa": 138}, "structure": {"origin_choice": 2, "cell": {"a": 2.967, "c": 8.397}, "sites": [["Fe", "2c", 0.25, 0.25, 0.0729], ["Cu", "2c", 0.25, 0.25, 0.4168], ["Al", "2c", 0.25, 0.25, 0.7525]], "relaxed_in": "r²SCAN", "starting_structure": "a calculated one from the Alexandria database"}, "ground_state": {"method": "r²SCAN", "program": "dft", "energy_above_hull_meV_per_atom": 26, "magnetic_order": "ferromagnetic"}, "notes_on_the_results": {"notes": ["With 2% less and more volume (steps of 0.02 in ln V), and the shape and atoms relaxed, in the same magnetic order, the pressure changes by +2.92 and −2.62 GPa, which is a bulk modulus of 138 GPa. Each 1% of volume changes a by 0.39% and c by 0.22%.", "The integral of the spin density's size, which is 0.93 μB per atom, changes by −2.10% when squeezed and by +2.18% when stretched, so d ln m/d ln V is 1.07. The net moment changes by −0.051 and +0.054 μB per formula unit.", "Its elastic constants didn't settle whether the structure is mechanically stable, and these results are for it with its symmetry kept."]}, "run_times": {"this_property": ["r²SCAN relaxation in a fixed cell, 5 runs (6 atoms, 1,152 k-points, spin-polarised): from 8 s (1 step) to 18 s (4 steps) on 16 vCPUs (AMD EPYC), summing to 68 s."]}}